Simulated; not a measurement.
{"formula": "K3SbS4", "space_group": "Cmc2_1", "property": "the optical frequencies, with the atoms that move in each", "method": {"name": "lattice dynamics at Γ, starting from the crystal as relaxed in vdW-DF2", "program": "VASP 6.6.1", "run_in": "vdW-DF2", "as_run": ["VASP calculated the vibrations at Γ from displacements in vdW-DF2, for the relaxed crystal."], "in_general": "The harmonic frequencies at the zone centre of the primitive cell are calculated in the ground state's own method and magnetic order, for a metal or an insulator. They leave out the longitudinal shift, anharmonicity and the rest of the zone, so they can't show that a crystal is stable. Against 15 or more crystals' measurements, r²SCAN's and HSE06's highest frequency was typically 2 or 3% off, more if soft. Our DFT code gives the force constants, or VASP the forces on displaced atoms, from which our own scripts take them. The scripts impose the crystal's symmetry and the acoustic sum rule, and find the modes."}, "notes": ["VASP calculated the vibrations at Γ from displacements in vdW-DF2, for the relaxed crystal."], "caution": "Some of these results are doubtful; see the notes after them.", "structure": {"cell": {"a": 10.896, "b": 11.528, "c": 7.838}, "sites": [["K", "4a", 0, 0.1988, 0], ["K", "8b", 0.221, 0.4669, 0.0064], ["Sb", "4a", 0, 0.2557, 0.5009], ["S", "4a", 0, 0.0688, 0.3576], ["S", "4a", 0, 0.4102, 0.2903], ["S", "8b", 0.181, 0.2723, 0.6778]], "relaxed_in": "vdW-DF2", "starting_structure": "a measured one from the Crystallography Open Database"}, "values": {"lowest_optical_vibration_at_Γ_in_cm⁻¹": 7, "highest_vibration_at_Γ_without_the_longitudinal_shift_in_cm⁻¹": 329}, "notes_on_the_results": {"notes": ["Optical vibrations at Γ in cm⁻¹, each with the element that has the largest share of its kinetic energy: 7 (75% K), 44 (67% K), 55 (81% K), 58 (45% Sb), 58 (80% K), 60 (44% Sb), 60 (39% K), 79 (73% K), 81 (76% K), 83 (53% K), 87 (50% K), 94 (53% K), 99 (83% K), 112 (79% K), 114 (87% K), 114 (82% S), 117 (61% S), 120 (55% S), 128 (68% K), 129 (52% K), 134 (47% K), 134 (51% S), 137 (86% K), 139 (73% K), 141 (80% K), 141 (54% S), 146 (53% K), 162 (90% S), 164 (92% S), 165 (93% S), 167 (98% S), 179 (72% S), 180 (75% S), 181 (74% S), 181 (86% S), 183 (79% S), 186 (79% S), 304 (98% S), 304 (98% S), 313 (78% S), 317 (77% S), 321 (76% S), 321 (72% S), 325 (73% S), 329 (72% S). In a polar crystal these are the transverse frequencies.", "The lowest frequency is too near zero to tell whether the crystal would distort, since for such a vibration a real one under 20 cm⁻¹ can't be told from an imaginary one.", "Each element's frequency in cm⁻¹, if one of its atoms moved in every primitive cell, all in step, with the other atoms held, as a root mean square over sites and directions: K 110, Sb 181 and S 204. The root mean square of all the frequencies at Γ, with the three acoustic ones as zero, is 171 cm⁻¹."], "on_the_method": {"caveats": ["The lowest frequency is too near zero to tell whether the crystal would distort, since for such a vibration a real one under 20 cm⁻¹ can't be told from an imaginary one."]}}, "run_times": {"this_calculation": ["VASP, vdW-DF2 forces in one displaced cell for Γ phonons, 28 runs (16 atoms, 32 k-points): 3.5 to 10 min each on 16 vCPUs, summing to 3.0 h."]}}